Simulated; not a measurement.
{"formula": "CuScSnSeS2", "space_group": "Cmcm", "property": "infrared spectrum", "method": {"name": "r²SCAN, from the harmonic vibrations at Γ and the Born charges", "program": "dft", "known_error": "In our tests of r²SCAN on 200 measured infrared and Raman lines of 41 crystals, half of the frequencies were within 1.6% and nine in ten within 7%, soft ones worst, but no intensity was compared with a measurement."}, "notes": ["By symmetry, the optical modes are 5Ag + 4B1g + B2g + 5B3g, seen in Raman spectra alone; 6B1u + 6B2u + 4B3u, seen in infrared spectra alone; and 2Au, seen in neither.", "Only a few kinds of bond are examined in naming a mode's motion, so it may also stretch others.", "The lines are at their harmonic, transverse frequencies, and a negative one is imaginary. Stability away from Γ wasn't calculated. Intensities are areas, averaged over directions and for a mole of the formula as it's written. A relative one has the largest as 100, and is null where symmetry forbids the line. Brackets give the direction of the field that is absorbed. Only the main shares of the kinetic energy are given.", "The values leave out spin–orbit coupling.", "The remaining notes are on the crystal's structure and ground state.", "r²SCAN puts Cu's and Ag's filled d levels too high, so such a compound's gap is typically 0.6 to 1.1 eV too narrow, and can close."], "values": {"infrared_active_lines": 16, "strongest_line_cm-1": null, "as_calculated_for_the_unstable_structure": {"strongest_line_cm-1": 187, "its_intensity_km_per_mol": 804, "total_intensity_km_per_mol": 4299, "highest_polar_longitudinal_frequency_cm-1": 319, "lines": [{"frequency_cm-1": -73, "symmetry": "B3u (∥ a)", "relative_intensity": 75, "raman_active": false, "kinetic_energy": "Sn 57%, S 28%"}, {"frequency_cm-1": -54, "symmetry": "B1g", "relative_intensity": null, "raman_active": true, "kinetic_energy": "Sn 96%"}, {"frequency_cm-1": 20, "symmetry": "B1u (∥ c)", "relative_intensity": 23, "raman_active": false, "kinetic_energy": "Sn 65%"}, {"frequency_cm-1": 55, "symmetry": "Ag", "relative_intensity": null, "raman_active": true, "kinetic_energy": "Sn 76%, Cu 16%"}, {"frequency_cm-1": 64, "symmetry": "B3g", "relative_intensity": null, "raman_active": true, "kinetic_energy": "Sn 89%"}, {"frequency_cm-1": 69, "symmetry": "B1g", "relative_intensity": null, "raman_active": true, "kinetic_energy": "Cu 63%, Se 34%"}, {"frequency_cm-1": 72, "symmetry": "B2u (∥ b)", "relative_intensity": 67, "raman_active": false, "kinetic_energy": "Sn 62%, Se 17%"}, {"frequency_cm-1": 79, "symmetry": "B3u (∥ a)", "relative_intensity": 0, "raman_active": false, "kinetic_energy": "Cu 55%, S 15%"}, {"frequency_cm-1": 84, "symmetry": "Ag", "relative_intensity": null, "raman_active": true, "kinetic_energy": "Cu 39%, Se 27%, Sn 23%"}, {"frequency_cm-1": 92, "symmetry": "Au", "relative_intensity": null, "raman_active": false, "kinetic_energy": "Sc 52%, S 48%"}, {"frequency_cm-1": 92, "symmetry": "B1u (∥ c)", "relative_intensity": 32, "raman_active": false, "kinetic_energy": "S 74%, Sc 22%"}, {"frequency_cm-1": 107, "symmetry": "B3g", "relative_intensity": null, "raman_active": true, "kinetic_energy": "Cu 70%, S 19%"}, {"frequency_cm-1": 116, "symmetry": "B2u (∥ b)", "relative_intensity": 15, "raman_active": false, "kinetic_energy": "Cu 44%, S 36%, Sc 18%"}, {"frequency_cm-1": 118, "symmetry": "B1u (∥ c)", "relative_intensity": 0, "raman_active": false, "kinetic_energy": "Cu 48%, Se 30%"}, {"frequency_cm-1": 146, "symmetry": "B3g", "relative_intensity": null, "raman_active": true, "kinetic_energy": "Se 87%"}, {"frequency_cm-1": 151, "symmetry": "B1g", "relative_intensity": null, "raman_active": true, "kinetic_energy": "S 41%, Se 36%, Cu 20%"}, {"frequency_cm-1": 167, "symmetry": "Ag", "relative_intensity": null, "raman_active": true, "kinetic_energy": "Se 61%, Cu 32%"}, {"frequency_cm-1": 171, "symmetry": "B3u (∥ a)", "relative_intensity": 47, "raman_active": false, "kinetic_energy": "Se 50%, Sc 28%, Cu 22%"}, {"frequency_cm-1": 177, "symmetry": "B1u (∥ c)", "relative_intensity": 72, "raman_active": false, "kinetic_energy": "Sc 69%, Se 30%"}, {"frequency_cm-1": 182, "symmetry": "B2u (∥ b)", "relative_intensity": 0, "raman_active": false, "kinetic_energy": "Se 50%, S 17%, Cu 17%"}, {"frequency_cm-1": 185, "symmetry": "B1g", "relative_intensity": null, "raman_active": true, "kinetic_energy": "S 57%, Se 29%"}, {"frequency_cm-1": 187, "symmetry": "B3u (∥ a)", "relative_intensity": 100, "raman_active": false, "kinetic_energy": "Sc 41%, S 39%"}, {"frequency_cm-1": 190, "symmetry": "Au", "relative_intensity": null, "raman_active": false, "kinetic_energy": "S 52%, Sc 48%"}, {"frequency_cm-1": 193, "symmetry": "B2g", "relative_intensity": null, "raman_active": true, "kinetic_energy": "S 100%"}, {"frequency_cm-1": 206, "symmetry": "B2u (∥ b)", "relative_intensity": 16, "raman_active": false, "kinetic_energy": "Sc 76%"}, {"frequency_cm-1": 228, "symmetry": "B1u (∥ c)", "relative_intensity": 40, "raman_active": false, "kinetic_energy": "Sc 66%, S 24%"}, {"frequency_cm-1": 238, "symmetry": "B3g", "relative_intensity": null, "raman_active": true, "kinetic_energy": "S 87%"}, {"frequency_cm-1": 255, "symmetry": "Ag", "relative_intensity": null, "raman_active": true, "kinetic_energy": "S 94%"}, {"frequency_cm-1": 287, "symmetry": "B2u (∥ b)", "relative_intensity": 46, "raman_active": false, "kinetic_energy": "Sc 58%, S 38%"}, {"frequency_cm-1": 287, "symmetry": "B3g", "relative_intensity": null, "raman_active": true, "kinetic_energy": "S 78%, Cu 21%", "motion": "stretches Cu–S"}, {"frequency_cm-1": 288, "symmetry": "B1u (∥ c)", "relative_intensity": 0, "raman_active": false, "kinetic_energy": "S 64%, Cu 20%", "motion": "stretches Cu–S"}, {"frequency_cm-1": 288, "symmetry": "Ag", "relative_intensity": null, "raman_active": true, "kinetic_energy": "S 88%", "motion": "stretches Cu–S"}, {"frequency_cm-1": 298, "symmetry": "B2u (∥ b)", "relative_intensity": 0, "raman_active": false, "kinetic_energy": "S 70%, Sc 21%", "motion": "stretches Cu–S"}]}}, "structure": {"cell": {"a": 3.803, "b": 12.922, "c": 10.065}, "sites": [["Cu", "4c", 0, 0.4658, 0.25], ["Sc", "4a", 0, 0, 0], ["Sn", "4c", 0, 0.7689, 0.25], ["Se", "4c", 0, 0.086, 0.25], ["S", "8f", 0, 0.3691, 0.0615]], "relaxed_in": "r²SCAN", "starting_structure": "a calculated one from the Open Quantum Materials Database"}, "ground_state": {"method": "r²SCAN", "program": "dft", "energy_above_hull_meV_per_atom": 102, "magnetic_order": "none"}, "notes_on_the_results": {"notes": ["No line or strength counts as a value, since the structure is unstable.", "The Born charges, as means over directions and each element's atoms, are 0.31 for Cu, 4.27 for Sc, 4.89 for Sn, −3.08 for Se and −3.19 for S. A line's dipole needn't follow from the mean Born charges, since their principal values run from 0.01 to 0.52 for Cu, from 3.13 to 5.11 for Sc, from 3.40 to 5.71 for Sn and from −4.00 to −1.89 for S.", "An imaginary frequency means that in r²SCAN the crystal would distort along that vibration. Moving the atoms along the vibration at 73i cm⁻¹ would lower the space group to Ama2."]}, "run_times": {"this_property": ["r²SCAN DFPT Γ-point phonons, permittivity and Born charges with their ground state (12 atoms, 96 k-points, further k-points of its own for the field's response): 73 s on 16 vCPUs (Intel Xeon)."]}}